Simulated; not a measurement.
{"formula": "Ge3SeS2", "space_group": "P2_1/m", "property": "Seebeck coefficient against doping and temperature", "of": {"carriers": "holes"}, "method": {"name": "Boltzmann equation at a constant relaxation time, on r²SCAN's bands with spin–orbit coupling and without rVV10", "program": "The DFT code and BoltzTraP2 26.3.1", "known_error": "In our tests on 18 doped crystals with gaps under 1 eV in r²SCAN, it missed 76 measured coefficients by 24 μV/K in the median, and nine in ten by under 100. Our checks add no k-points between the lines that a note describes, so a value can occasionally be off by several times what they show, above all where many bands cross near an edge, as in a supercell."}, "notes": ["The undoped values hang on the gap, and the coefficient above all on the assumption that electrons and holes have the same relaxation time. At 300 K they hold only for a perfect crystal, since a real one's defects can outnumber so few carriers.", "Each mass is that of one parabolic band with as many holes and the same conductivity or Seebeck coefficient. Those are of the holes alone, and count the undoped crystal's own among them.", "The values without an axis are for grains of all orientations side by side. In so low a symmetry the axes are the conductivity's principal ones, which are found anew at each doping and temperature.", "While one sign of carrier conducts, the coefficient depends on how the relaxation time changes with energy, and not on its length. The second set of values has scattering in proportion to the density of states, which in doped crystals missed measurements by more, nearly always falling short, and sometimes had the wrong sign.", "Doping only moves the Fermi level in the static crystal's bands, which is crude at 10²¹ per cm³. Phonon drag and polarons are left out, and whether the crystal can be so doped or so heated isn't calculated."], "caution": "Some of these results are doubtful; see the notes after them.", "values": {"net_doping_per_cm3": [1e+18, 1e+19, 1e+20, 1e+21], "seebeck_coefficient_microvolt_per_K": {"300 K": [486, 290, 114, 34], "600 K": [517, 374, 187, 63], "900 K": [-105, 347, 238, 91]}, "seebeck_coefficient_with_scattering_by_density_of_states_microvolt_per_K": {"300 K": [446, 252, 84, 8], "600 K": [409, 331, 147, 23], "900 K": [-187, 256, 187, 39]}, "seebeck_coefficient_by_axis_microvolt_per_K": {"best conducting": {"300 K": [472, 276, 98, 32], "600 K": [506, 351, 163, 63], "900 K": [-99, 333, 218, 92]}, "second": {"300 K": [514, 318, 138, 41], "600 K": [531, 404, 212, 72], "900 K": [-120, 361, 257, 100]}, "third": {"300 K": [496, 300, 117, 21], "600 K": [526, 390, 202, 43], "900 K": [-78, 357, 248, null]}}, "conductivity_over_relaxation_time_1e18_per_ohm_m_s": {"300 K": [0.037, 0.37, 3.5, 31], "600 K": [0.037, 0.35, 3.3, 30], "900 K": [0.19, 0.36, 3.2, 28]}, "conductivity_over_relaxation_time_by_axis_1e18_per_ohm_m_s": {"best conducting": {"300 K": [0.069, 0.68, 5.8, 43], "600 K": [0.058, 0.55, 4.9, 42], "900 K": [0.26, 0.51, 4.3, 40]}, "second": {"300 K": [0.031, 0.31, 3.5, 34], "600 K": [0.038, 0.36, 3.8, 34], "900 K": [0.24, 0.44, 4.0, 34]}, "third": {"300 K": [0.013, 0.13, 1.3, 14], "600 K": [0.014, 0.13, 1.3, 13], "900 K": [0.072, 0.15, 1.3, 11]}}, "undoped_seebeck_coefficient_microvolt_per_K": {"300 K": -604, "600 K": -312, "900 K": -220}, "undoped_seebeck_coefficient_with_scattering_by_density_of_states_microvolt_per_K": {"300 K": -924, "600 K": -440, "900 K": -253}, "undoped_seebeck_coefficient_by_axis_microvolt_per_K": {"best conducting": {"300 K": -528, "600 K": -283, "900 K": -215}, "second": {"300 K": -770, "600 K": -374, "900 K": -232}, "third": {"300 K": -395, "600 K": -203, "900 K": -195}}, "undoped_conductivity_over_relaxation_time_1e18_per_ohm_m_s": {"300 K": 1.6e-05, "600 K": 0.016, "900 K": 0.2}, "undoped_conductivity_over_relaxation_time_by_axis_1e18_per_ohm_m_s": {"best conducting": {"300 K": 2.4e-05, "600 K": 0.022, "900 K": 0.28}, "second": {"300 K": 1.9e-05, "600 K": 0.02, "900 K": 0.26}, "third": {"300 K": 5.9e-06, "600 K": 0.0054, "900 K": 0.076}}, "undoped_carriers_of_each_sign_per_cm3": {"300 K": 100000000000000.0, "600 K": 1.2e+17, "900 K": 1.9e+18}, "fermi_level_below_the_valence_band_top_eV": {"300 K": [-0.08, -0.02, 0.07, 0.35], "600 K": [-0.22, -0.1, 0.04, 0.34], "900 K": [-0.31, -0.2, 0.0, 0.32]}, "conductivity_mass_in_electron_masses": {"300 K": [0.76, 0.76, 0.8, 0.92], "600 K": [0.81, 0.82, 0.84, 0.95], "900 K": [0.86, 0.86, 0.88, 0.99]}, "seebeck_mass_in_electron_masses": {"300 K": [0.95, 0.94, 0.91, 1.1], "600 K": [0.92, 0.92, 0.92, 1.1], "900 K": [0.95, 0.95, 0.96, 1.1]}, "highest_power_factor_over_relaxation_time_1e10_W_per_m_K2_s": {"300 K": 4.8, "600 K": 13, "900 K": null}, "doping_at_that_power_factor_per_cm3": {"300 K": 6e+19, "600 K": 6e+20, "900 K": null}, "seebeck_coefficient_at_that_power_factor_microvolt_per_K": {"300 K": 148, "600 K": 82, "900 K": null}, "with_a_coefficient_of_at_least_100_microvolt_per_K": {"highest_power_factor_over_relaxation_time_1e10_W_per_m_K2_s": {"600 K": 13}, "doping_at_that_power_factor_per_cm3": {"600 K": 4e+20}, "seebeck_coefficient_at_that_power_factor_microvolt_per_K": {"600 K": 101}}, "gap_of_these_bands_eV": 0.61}, "structure": {"cell": {"a": 5.785, "b": 3.664, "c": 12.435, "beta": 98.87}, "sites": [["Ge", "2e", 0.1215, 0.25, 0.1519], ["Ge", "2e", 0.255, 0.25, 0.4931], ["Ge", "2e", 0.3393, 0.25, 0.8312], ["Se", "2e", 0.5227, 0.25, 0.2841], ["S", "2e", 0.7333, 0.25, 0.9491], ["S", "2e", 0.9478, 0.25, 0.6117]], "relaxed_in": "r²SCAN+rVV10", "starting_structure": "a calculated one from the Alexandria database"}, "ground_state": {"method": "r²SCAN+rVV10", "program": "dft", "energy_above_hull_meV_per_atom": 64, "magnetic_order": "none"}, "notes_on_the_results": {"notes": ["The undoped crystal's own electrons and holes change the coefficient by 10 μV/K or more up to 10¹⁸ per cm³ at 600 K and up to 10¹⁹ at 900 K, and the second set's often at heavier doping and lower temperature too. Those values, of which some even have their sign reversed, hang on the gap, and on giving electrons and holes the same relaxation time. r²SCAN usually makes a gap too narrow. HSE06 gives these bands a gap of 0.88 eV.", "The bands have a gap of 0.61 eV, against a gap of 0.62 eV without spin–orbit coupling.", "The sums count the calculated bands' states within 1.2 eV of the band edges, with BoltzTraP2's limit on the Fermi function's argument (fd._FD_XMAX) set to 60. For the second set, our script finds the mean squared velocity at each energy in bins of 0.005 meV, on up to eight randomly shifted k-meshes.", "BoltzTraP2 interpolated the bands from 4,375 k-points that symmetry leaves distinct, and misses further points near the edges by about 1 meV. The crystal's lattice planes lie up to 12.3 Å apart, so each k-point near a band edge was put on a line of 16 across the zone, at right angles to those planes. As a check, the sums were repeated with lines of half as many, and with a Fourier series that is smoother from one line to the next, each time with other random shifts. That changes the given tables of Seebeck coefficients and conductivities by 5% or less, with a coefficient's size taken as at least 86 μV/K and at most 500. Any that it changes by over 5%, or doesn't give, is null, as is an axis's coefficient wherever its conductivity is. So is any mass or power factor that rests on one, or itself changes by over 10%, or whose best doping isn't settled.", "The highest power factor is sought among the dopings of 10¹⁷ to 10²¹ per cm³ that give the coefficient the carriers' own sign, and leave the Fermi level within 0.5 eV of the gap. At 600 K its coefficient is under 100 μV/K in size, so the carriers' own conduction of heat would leave a poor thermoelectric.", "The remaining notes are on the crystal's structure and ground state.", "At its size, the gap in r²SCAN+rVV10 is typically 20 to 40% too narrow, by our tests, and can be under half the real one."]}, "run_times": {"this_property": ["r²SCAN single point, 2 runs (12 atoms): 9 s (40 k-points) and 20 s (144 k-points) on 4 vCPUs (AMD EPYC).", "r²SCAN single point with band energies (12 atoms, 100 k-points, bands at 148 k-points): 15 s on 16 vCPUs (AMD EPYC).", "r²SCAN single point with band energies, 2 runs (12 atoms, 100 k-points): 17 s (bands at 22 k-points) and 17 s (bands at 30 k-points) on 4 vCPUs (AMD EPYC).", "r²SCAN+SOC single point with band energies, 5 runs (12 atoms, 70 k-points): from 23 s (bands at 46 k-points) to 68 s (bands at 218 k-points) on 16 vCPUs (AMD EPYC), summing to 3.4 min.", "r²SCAN+SOC single point with band energies, 16 runs (12 atoms, 70 k-points): from 67 s to 6.3 min (both of those: bands at 239 k-points) on 16 vCPUs (Intel Xeon), summing to 31 min.", "BoltzTraP2, band interpolation and Boltzmann transport, 2 runs (12 atoms, 8 bands, 4,375 irreducible k-points): 3.6 to 4.1 min each on 16 vCPUs.", "BoltzTraP2, band interpolation and Boltzmann transport (12 atoms, 8 bands, 2,195 irreducible k-points): 81 s on 4 vCPUs (Intel Xeon).", "Together these used 11 vCPU-hours."]}}